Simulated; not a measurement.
{"property": "adsorption energy", "adsorbate": "SiH3(NMe2)", "adsorbate_name": "(dimethylamino)silane", "adsorbate_formula": "C2H9NSi", "surface": "bare Cu₂O(111)", "series": ["Adsorption of the dimethylaminosilanes on bare Cu₂O(111), changing the number of amino groups", "Adsorption of the monoaminosilanes on bare Cu₂O(111), changing the amino group", "Adsorption of SiH3(NMe2) on bare oxides, changing the oxide"], "definition": "The energy of the slab with one adsorbate, less those of the relaxed clean slab and the free adsorbate, so that a negative one means binding. It has no zero-point, thermal or spin–orbit term.", "method": "Plane-wave PAW DFT, with a dipole correction and Gaussian smearing of 0.01 eV, extrapolated to none. r²SCAN+rVV10 relaxed the slabs at a cutoff of 570 eV with the Γ point. rev-vdW-DF2, RPBE-D3, HSE06-D3 and ωB97M-V are self-consistent single points on those structures, at 510 eV (570 for ωB97M-V). D3 is the dftd3 library's, with zero damping for RPBE and Becke–Johnson damping for HSE06. The free adsorbate is in a box, at Γ, relaxed from a conformer that the learned potential OrbMol chose. The DFT code's cutoffs are the middle of a smooth edge, and its single points have its search for lower electronic states. The slab's runs have no spin, and that with the adsorbate was tested for a magnetic state.", "slab": "The slab was cut from the bulk crystal, with 4 trilayers, of which the lowest 2 are held. Its back is bare and relaxed. Its cell has 32 O and 64 Cu, and one adsorbate on one side, which is 0.81 per nm².", "search": "The learned potential PET-MAD with D3 and another learned potential proposed poses from 240 starts and 48 further moves. DFT took a few steps in 10 trials, and went on to relax 4. The search was for the whole molecule, and didn't look for its reactions, whose products may lie much lower. Starts were put in contact, so a barrier may lie between the gas and a structure here.", "known_errors": "Against 25 measured energies of small molecules on bare MgO, TiO₂ and ZnO, r²SCAN+rVV10 passed our check. It missed them by 0.12 eV on average (20% of their mean), always binding too strongly, and changes between like cases by 0.08 eV (23%). The other methods' errors in the energies were 9% in rev-vdW-DF2, 17% in RPBE-D3, 24% in HSE06-D3 and 19% in ωB97M-V. None of those adsorbates had Si, so this case counts as unchecked. In 76 adsorptions of molecules on silicon and, less often, its oxide and nitride, mostly weak ones, the mean differences from our values corrected to CCSD(T) were 8% (0.05 eV) for r²SCAN+rVV10, 10% for rev-vdW-DF2, 12% for ωB97M-V, 15% for RPBE-D3 and 17% for HSE06-D3. In 70 random cases, two searches that were at least as thorough as this one differed by over 0.05 eV in five (by up to 1.2 eV, or about 50%), and in a sixth only one of them found a minimum with the molecule whole. So a lower structure is missed in a few per cent or more. In 25 cases, 1.3 to 2 times the area moved the energy by 0.02 eV on average (1%), and 0.19 at most. In 27 cases on nine crystalline faces, a slab half as thick again moved it by 0.01 eV on average (1%) and 0.08 at most, but on rutile TiO₂(110) the thickness moved it by up to 0.3 eV (12%).", "notes": ["This is the stoichiometric face, whose singly bonded Cu have sunk sideways, 1.6 Å from their sites, and move easily. A face without them may be more stable, and wasn't tried.", "Relaxed again without the adsorbate, the slab ended 0.11 eV below its first form in r²SCAN+rVV10, and the energies count from that lower one. The search was then made again on the lowered slab, and its counts are of that second one."], "adsorption_energy_eV": {"r²SCAN+rVV10": -1.67, "rev-vdW-DF2": -1.45, "RPBE-D3": -1.79, "HSE06-D3": -1.79, "ωB97M-V": -1.78}, "agreement": "The 5 functionals agree on the sign. They span 0.34 eV, or 20% of r²SCAN+rVV10's value.", "lower_product_from_another_start": {"about": "So in r²SCAN+rVV10 the whole adsorbate is at best metastable. The barrier to this wasn't calculated and may be high, and other products may lie lower.", "binding": "It is split into C2H8NSi (bonded to the surface's Cu and O) and H (bonded to the surface's Cu). Within the adsorbate 1 Si–H bond opened. Within the slab 1 Cu–O bond opened.", "energy_from_the_same_zero_eV": {"r²SCAN+rVV10": -2.84, "rev-vdW-DF2": -2.42, "RPBE-D3": -2.87, "HSE06-D3": -2.82, "ωB97M-V": -2.62}}, "log10_of_the_desorption_rate_per_s": {"about": "Only an estimate, which takes the binding energy for the barrier. Its prefactor of 1e16 per second is assumed, and could be off by two or three powers of ten. Each 0.1 eV of error in the energy is about another, and r²SCAN+rVV10 mostly binds too strongly, so the true rate is probably higher, and may lie outside the range. A reaction may come first.", "150 °C": {"r²SCAN+rVV10": -4, "range_over_the_functionals": [-5, -1]}, "300 °C": {"r²SCAN+rVV10": 1, "range_over_the_functionals": [0, 3]}}, "in_r²SCAN+rVV10": {"geometry": {"about": "A bond here is a distance within 0.4 Å of the sum of two covalent radii, or 0.3 Å with H.", "binding": "Its N is bonded to 1 Cu of the surface.", "bonds_to_the_surface": {"adsorbate N (which had bonds to 2 C and 1 Si) to surface Cu (which had bonds to 1 O)": {"ang": [1.95], "bond_index_ICOBI": [0.34]}}, "height_of_its_lowest_N_over_the_outermost_O_ang": 1.57, "its_most_changed_bonds_free_and_adsorbed_ang": {"Si–N": [[1.717, 1.796]], "C–N": [[1.45, 1.491], [1.45, 1.491]]}, "angles_free_and_adsorbed_deg": {"at its bonded N": [[112.9, 120.3, 120.3], [108.4, 108.7, 108.8]]}, "largest_move_in_the_slab_but_for_H_ang": {"Cu": 1.26}, "shortest_distance_to_its_periodic_images_ang": 7.23}, "parts_of_the_energy_eV": {"straining_the_slab": 0.56, "straining_the_adsorbate": 0.21, "joining_the_two_in_those_shapes": -2.44}, "rVV10's_term_within_the_whole_eV": -0.43, "bader_charges_e": {"net_on_the_adsorbate's_atoms": 0.12, "at_its_closest_bonds_before_and_after": {"adsorbate N (which had bonds to 2 C and 1 Si)": [-1.54, -1.43], "surface Cu (which had bonds to 1 O)": [0.33, 0.54]}}, "dipole_of_the_free_adsorbate_debye": 1.03, "shift_of_the_vacuum_level_on_adsorption_eV": -0.89, "other_relaxed_structures": [{"binding": "Its N is bonded to 1 Cu of the surface; its Si is bonded to 1 O of the surface; 1 of its H is bonded to 1 Cu of the surface.", "closest_bonds": ["adsorbate N (which had bonds to 2 C and 1 Si) to surface Cu (which had bonds to 1 O), 1.94 Å", "adsorbate Si (which had bonds to 3 H and 1 N) to surface O (which had bonds to 3 Cu), 1.79 Å"], "energy_from_the_same_zero_eV": -1.34}], "structure": {"about": "In Å, from the slab's nearest atom, with z along the outward normal.", "cell_ang": [[11.965, 0.0, 0.0], [-5.982, 10.362, 0.0], [0.0, 0.0, 30.0]], "adsorbate": ["Si 0.22 -1.73 2.56", "H 1.49 -2.30 2.06", "H -0.96 -2.51 2.13", "H 0.25 -1.61 4.04", "C -1.21 0.52 2.50", "N 0.05 -0.05 1.95", "C 1.20 0.76 2.43", "H -1.31 1.56 2.17", "H -1.19 0.50 3.60", "H -2.07 -0.06 2.15", "H 1.08 1.79 2.08", "H 1.22 0.76 3.53", "H 2.13 0.34 2.05"], "nearest_atoms_of_the_slab": ["Cu 0.00 0.00 0.00", "Cu -1.49 -2.54 -0.29", "Cu 1.79 -2.13 -0.41", "O -0.20 3.18 0.39", "Cu -1.68 2.39 -0.23", "Cu 1.38 2.74 -0.39", "Cu 3.24 0.36 -0.41", "O 3.28 -1.32 0.24", "Cu -3.24 -0.35 -0.31", "O -3.07 -2.00 0.40", "O 0.24 -3.12 -0.65", "O -3.22 1.47 -0.68", "O 3.12 2.19 -0.65", "Cu 0.23 -4.91 -0.20", "Cu -2.16 -4.90 -0.54", "O -0.09 0.20 -1.85", "Cu 4.55 -2.46 -0.30"]}}, "orbital_levels_from_the_vacuum_eV": {"about": "A thin slab's edges differ from a thick crystal's, and may be those of either face. An empty level within 1.2 eV of the vacuum is left out.", "r²SCAN+rVV10": {"free_adsorbate": {"highest_filled": -5.36}, "clean_slab_on_the_mesh": {"highest_filled": -5.04, "lowest_empty": -4.18}, "with_the_adsorbate_on_the_mesh": {"highest_filled": -4.15, "lowest_empty": -3.25, "shares_of_those_on_the_adsorbate": [0.0, 0.01]}}, "HSE06": {"free_adsorbate": {"highest_filled": -6.06}, "clean_slab_on_the_mesh": {"highest_filled": -5.63, "lowest_empty": -3.61}, "with_the_adsorbate_on_the_mesh": {"highest_filled": -4.8, "lowest_empty": -2.73, "shares_of_those_on_the_adsorbate": [0.0, 0.01]}}}, "runs_below": "They are those on the slab with its adsorbate, and any that ran out of memory. The references' had like inputs, and are left out with their warnings. The first steps were stopped after six on purpose, which the DFT code can call a failure.", "run_times": ["relaxations with a learned potential, and not DFT, 2 runs (109 atoms): 20 to 48 s each on one shared H100.", "search for poses with the learned potential PET-MAD-S 1.6.0 and D3, 2 runs (109 atoms): 852 to 907 s each on 16 vCPUs (Intel Xeon).", "r²SCAN+rVV10 first steps from several poses in the DFT code, 7 runs (109 atoms): 217 to 753 s each on 8 vCPUs (AMD EPYC, Intel Xeon).", "r²SCAN+rVV10 relaxation, 9 runs (109 atoms): 39 to 585 s each on 8 vCPUs (AMD EPYC, Intel Xeon).", "run in the DFT code that needed more memory, 7 runs: 140 to 962 s each on 8 vCPUs (AMD EPYC, Intel Xeon).", "r²SCAN+rVV10 single point, 5 runs (109 atoms): 127 to 280 s each on 16 vCPUs (AMD EPYC, Intel Xeon).", "r²SCAN+rVV10 single point, 2 runs (109 atoms): 180 to 458 s each on 8 vCPUs (AMD EPYC).", "rev-vdW-DF2 and RPBE single points, 2 runs (109 atoms): 68 to 72 s each on 8 vCPUs (AMD EPYC).", "HSE06 single point, 2 runs (109 atoms): 967 to 1,216 s each on 8 vCPUs (Intel Xeon).", "ωB97M-V single point, 2 runs (109 atoms): 1,740 to 2,091 s each on 16 vCPUs (Intel Xeon)."]}